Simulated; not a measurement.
{"formula": "LiHF2", "space_group": "R-3m", "property": "band gap under pressure", "method": {"name": "r²SCAN, from cells of slightly less and more volume with the shape and atoms relaxed, at 0 K", "program": "dft", "known_error": "In our tests of r²SCAN on nine mostly stiff crystals without moments, the gap's dE/d ln V was on average 1.0 eV from the measured one and its dE/dP 7 meV per GPa, though a soft crystal's error per GPa can be many times that."}, "notes": ["The remaining notes are on the crystal's structure and ground state.", "The gap of a halide in r²SCAN is typically 25 to 35% too narrow, by our tests."], "values": {"gap_slope_with_pressure_meV_per_GPa": 93.9, "gap_slope_with_log_volume_eV": -4.62, "least_direct_gap_slope_with_log_volume_eV": -5.62, "hydrostatic_bulk_modulus_GPa": 49.2}, "structure": {"cell": {"a": 2.959, "c": 13.106}, "sites": [["Li", "3a", 0, 0, 0], ["H", "3b", 0, 0, 0.5], ["F", "6c", 0, 0, 0.4134]], "relaxed_in": "r²SCAN", "starting_structure": "a calculated one from the Materials Project"}, "ground_state": {"method": "r²SCAN", "program": "dft", "energy_above_hull_meV_per_atom": 0, "band_gap_eV": 9.16, "magnetic_order": "none"}, "notes_on_the_results": {"notes": ["With 2% less and more volume (steps of 0.02 in ln V), and the shape and atoms relaxed, the pressure changes by +1.03 and −0.94 GPa, which is a bulk modulus of 49.2 GPa. Each 1% of volume changes a by 0.46% and c by 0.09%.", "The r²SCAN gap changes by +93 meV when squeezed and by −92 meV when stretched, so dE/d ln V is −4.62 eV and dE/dP is 93.9 meV per GPa.", "The least direct gap changes by +114 meV when squeezed and by −111 meV when stretched, so its dE/d ln V is −5.62 eV and its dE/dP is 114.3 meV per GPa."]}, "run_times": {"this_property": ["r²SCAN relaxation in a fixed cell, 5 runs (4 atoms, 1,323 k-points): from 5 s (1 step) to 9 s (3 steps) on 4 vCPUs (AMD EPYC), summing to 34 s.", "r²SCAN single point with band energies, 3 runs (4 atoms, 256 k-points, bands at 91 k-points): 4 to 5 s each on 4 vCPUs (AMD EPYC), summing to 14 s.", "Together these used 3.2 vCPU-minutes."]}}